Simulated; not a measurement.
{"formula": "BaMnF6", "space_group": "R-3m", "property": "band gap and magnetic moments under pressure", "method": {"name": "r²SCAN+U (U = 1.7 eV on Mn), from cells of slightly less and more volume with the shape and atoms relaxed, at 0 K", "program": "dft", "known_error": "In our tests of r²SCAN on nine mostly stiff crystals without moments, the gap's dE/d ln V was on average 1.0 eV from the measured one and its dE/dP 7 meV per GPa, though a soft crystal's error per GPa can be many times that, and those tests say nothing of a magnet's slopes."}, "notes": ["The remaining notes are on the crystal's structure and ground state.", "In our tests on five chlorides and bromides, the gap in r²SCAN with a U was up to 1.5 eV too narrow. We have tested no fluoride, whose gap may be several eV too narrow.", "r²SCAN+U can choose the wrong magnetic order, or give one to a crystal that really has none."], "caution": "Some of these results are doubtful; see the notes after them.", "structure": {"cell": {"a": 7.348, "c": 7.07}, "sites": [["Ba", "3a", 0, 0, 0], ["Mn", "3b", 0, 0, 0.5], ["F", "18h", 0.114, 0.886, 0.6533]], "relaxed_in": "r²SCAN+U (U = 1.7 eV on Mn)", "starting_structure": "a calculated one, made by putting other elements into a structure from the Materials Project or the Crystallography Open Database and relaxing it with the learned potential PET-OMat"}, "values": {"gap_slope_with_pressure_meV_per_GPa": 2.9, "gap_slope_with_log_volume_eV": -0.17, "least_direct_gap_slope_with_log_volume_eV": -0.47, "log_moment_slope_with_log_volume": 0.07, "hydrostatic_bulk_modulus_GPa": 59.4}, "ground_state": {"method": "r²SCAN+U", "program": "dft", "energy_above_hull_meV_per_atom": 0, "band_gap_eV": 3.68, "magnetic_order": "ferromagnetic", "kind_of_order_is_decided_in_this_method": false}, "notes_on_the_results": {"notes": ["With 2% less and more volume (steps of 0.02 in ln V), and the shape and atoms relaxed, in the same magnetic order, the pressure changes by +1.27 and −1.10 GPa, which is a bulk modulus of 59.4 GPa. Each 1% of volume changes a by 0.35% and c by 0.29%.", "The r²SCAN+U gap changes by +6 meV when squeezed and by −1 meV when stretched, so dE/d ln V is −0.17 eV and dE/dP is 2.9 meV per GPa. The two sides differ, so that slope is rough.", "The least direct gap changes by +12 meV when squeezed and by −7 meV when stretched, so its dE/d ln V is −0.47 eV and its dE/dP is 7.9 meV per GPa. The two sides differ, so that slope is rough.", "The integral of the spin density's size, which is 0.41 μB per atom, changes by −0.15% when squeezed and by +0.13% when stretched, so d ln m/d ln V is 0.07. The net moment doesn't change.", "A slope of under 1 eV in the volume is within the method's error, so even its sign is unsure.", "The remaining notes are on the crystal's structure and ground state.", "Learned potentials relaxed some other structures of this formula and put them higher, and DFT didn't calculate them, so one may still be lower.", "The magnetic order is undecided, since the lowest states are too close to rank with confidence.", "The gap depends on the order: in r²SCAN+U and on the same k-points, another state, with opposed spins and no net moment, has a gap that is 0.19 eV wider."]}, "run_times": {"this_property": ["r²SCAN+U relaxation in a fixed cell, 5 runs (8 atoms, 325 k-points, spin-polarised): from 9 s (2 steps) to 14 s (3 steps) on 16 vCPUs (AMD EPYC), summing to 58 s.", "r²SCAN+U single point with band energies, 3 runs (8 atoms, 325 k-points, bands at 29 k-points, spin-polarised): 17 to 20 s each on 4 vCPUs (AMD EPYC), summing to 57 s.", "Together these used 19 vCPU-minutes."]}}